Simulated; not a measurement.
{"formula": "Zn2Si2AsP3", "space_group": "C2", "property": "point defect", "of": {"defect": "As vacancy"}, "method": {"name": "HSE06 supercell at one k-point, with the atoms held where r²SCAN left them after a search in PBEsol, and corrected for its size", "program": "VASP 6.6.1, with our DFT code for the band gap and the permittivities, and pydefect 0.10.1 for the correction", "known_error": "Seven anion vacancies' levels were 0.5 eV from measured ones on average."}, "notes": ["Charges from +3 to −1 were calculated, in a supercell of 48 atoms whose images lie 10.1 Å apart. There, at one k-point, VASP relaxed twelve defect structures with PBEsol, and then, with r²SCAN, the best at each charge that the defect held. A relaxation stops, often at its first step in the second functional, once it is predicted to gain under 4 meV more in the first or 8 meV in the second, and that gain is counted. One that runs out of steps may have up to 50 meV left. The size correction (after Kumagai and Oba) uses a static permittivity of 11.5 to 11.6 by axis.", "The remaining notes are on the crystal's structure and ground state.", "The gap in r²SCAN is typically 20 to 30% too narrow, by our tests."], "values": {"host_band_gap_eV": 1.9, "stable_charges": [1, 0, -1], "transition_levels": [{"charges": "+1/0", "above_valence_band_eV": 0.69, "below_conduction_band_eV": 1.21}, {"charges": "0/-1", "above_valence_band_eV": 1.15, "below_conduction_band_eV": 0.75}]}, "structure": {"cell": {"a": 11.867, "b": 5.424, "c": 5.443, "beta": 116.99}, "sites": [["Zn", "4c", 0.1287, 0, 0.8704], ["Si", "4c", 0.1269, 0.5136, 0.3824], ["As", "2a", 0, 0.2698, 0], ["P", "2b", 0, 0.7427, 0.5], ["P", "4c", 0.2499, 0.7595, 0.268]], "relaxed_in": "r²SCAN", "starting_structure": "a calculated one from the Materials Project"}, "ground_state": {"method": "r²SCAN", "program": "our DFT code", "energy_above_hull_meV_per_atom": 4, "magnetic_order": "none"}, "notes_on_the_results": {"notes": ["VASP then ran HSE06 on three of the defect's structures and on the perfect cell, with the atoms held. Those are the states that were stable in r²SCAN or might become so, and the hybrid hasn't tested any other charge. The valence-band top is the perfect cell's highest level, moved by r²SCAN's step from its k-point to the true top, and the gap of 1.9 eV is HSE06's by our DFT code.", "As the Fermi level rises through the gap, the defect's charge goes from +1 to 0, then −1. (+1/0) lies 0.69 eV above the valence-band top and 1.21 eV below the conduction-band bottom. (0/−1) lies 1.15 eV above the valence-band top and 0.75 eV below the conduction-band bottom.", "Counting from the valence-band top, the study from r²SCAN's energies, in the same gap, has (+1/0) at 0.72 eV; (0/−1) at 1.27 eV.", "At a charge of +1, its 2 nearest Si (at first 2.35 Å away) move about 0.2 Å inwards, and its 2 nearest Zn (at first 2.44 Å away) move about 0.25 Å outwards. At a charge of 0, with one unpaired electron and 55% of the atoms' spin on two Si, its 2 nearest Si (at first 2.35 Å away) move about 0.25 Å inwards, and its 2 nearest Zn (at first 2.44 Å away) move about 0.2 Å outwards. At a charge of −1, its 2 nearest Si (at first 2.35 Å away) move about 0.25 Å inwards, and its 2 nearest Zn (at first 2.44 Å away) move by up to 0.1 Å outwards and 0.6 Å inwards."]}, "run_times": {"this_property": ["Our DFT code, r²SCAN single point (8 atoms, 60 k-points): 5 s on 4 vCPUs (Intel Xeon).", "Our DFT code, HSE06 single point with band energies (8 atoms, 5×5×5 k-mesh, bands at 3 k-points): 59 s on 16 vCPUs (Intel Xeon).", "Our DFT code, r²SCAN single point with band energies (8 atoms, 128 k-points, bands at 4 k-points): 8 s on 4 vCPUs (Intel Xeon).", "Our DFT code, r²SCAN DFPT Γ-point phonons, permittivity and Born charges with their ground state (8 atoms, 128 k-points, 320-point k-mesh for the field's response in a reduced basis): 3.0 min on 16 vCPUs (Intel Xeon).", "pydefect, finite-size charge corrections, 13 runs: 2 to 3 s each on 4 vCPUs (AMD EPYC), summing to 29 s.", "Its runs, timed or not, include those on the perfect crystal, and the semilocal search for the defect's structures."]}}